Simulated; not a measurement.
{"formula": "Li3RhH6", "space_group": "Pnma", "property": "orbital make-up of the electronic states", "method": {"name": "r²SCAN, with Löwdin's projections of the states", "program": "our DFT code", "known_error": "In our tests on 61 crystals, our DFT code and VASP agreed within 0.05 eV on a centre and 1 point on a share nine times in ten, but another choice of orbitals often changes a share by 10 to 60% of itself, and typically moves a centre by 0.1 eV, or by 0.3 for an early metal's d and 0.7 for a metal's p."}, "notes": ["Our DFT code projects the states on free atoms' orbitals, made orthogonal by Löwdin's method, and our own script averages over energy, so counts and shares are approximate.", "A shell's centre is the mean energy of the middle 80% of its filled states, over all its element's atoms, and its marks are the means around their 10% and 90% points. Its count includes its share of the bonds, so a formally empty shell has one too.", "Energies are from the valence-band top, and states are counted down to −12 eV. A shell may have gaps between its marks, so its centre is a mean and needn't be a level. Weight in a distant band can pull a mark far out, and the centre too.", "The shares of the highest filled and the lowest empty state are means over any states that are degenerate with them. Those within 0.3 eV can differ, since a flatter band nearby can outweigh that state.", "The rest of the states lies in shells that aren't named, such as most elements' outer s, or in no orbital, as between the atoms. Most metals' empty p shells aren't projected on, so their neighbours' counts and shares take in part of that weight.", "The remaining notes are on the crystal's structure and ground state.", "The gap in r²SCAN is typically 20 to 30% too narrow, by our tests."], "structure": {"cell": {"a": 8.43, "b": 4.729, "c": 8.467}, "sites": [["Li", "4c", 0.0427, 0.25, 0.1299], ["Li", "4c", 0.2236, 0.25, 0.7479], ["Li", "4c", 0.3995, 0.25, 0.0229], ["Rh", "4c", 0.2258, 0.25, 0.3967], ["H", "4c", 0.1171, 0.25, 0.5578], ["H", "4c", 0.3286, 0.25, 0.2345], ["H", "8d", 0.106, 0.0079, 0.3244], ["H", "8d", 0.1546, 0.5037, 0.9665]], "relaxed_in": "r²SCAN", "starting_structure": "a calculated one from the Materials Project"}, "values": {"filled_shells": {"Rh 4d": {"electrons_per_atom": 8.4, "centre_eV": -1.46, "lower_mark_eV": -4.2, "upper_mark_eV": -0.4}, "H 1s": {"electrons_per_atom": 1.3, "centre_eV": -2.46, "lower_mark_eV": -5.0, "upper_mark_eV": -0.5}}, "shares_within_0.3_eV_of_the_valence_band_top_percent": {"H 1s": 68, "Rh 4d": 29, "the rest": 4}, "shares_within_0.3_eV_of_the_conduction_band_bottom_percent": {"H 1s": 40, "Rh 4d": 35, "the rest": 25}, "shares_of_the_highest_filled_state_percent": {"H 1s": 86, "Rh 4d": 11, "the rest": 4}, "shares_of_the_lowest_empty_state_percent": {"H 1s": 39, "Rh 4d": 37, "the rest": 24}}, "ground_state": {"method": "r²SCAN", "program": "our DFT code", "energy_above_hull_meV_per_atom": 0, "magnetic_order": "none"}, "run_times": {"this_property": ["Our DFT code, r²SCAN single point with density of states (40 atoms, 54 k-points, 588-point k-mesh for the density of states): 25 s on 16 vCPUs (AMD EPYC)."]}}